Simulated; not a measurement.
{"formula": "Tl3PbCu2F9", "space_group": "C2", "property": "relaxed structure and formation energy", "method": {"name": "r²SCAN+U (U = 3 eV on Cu)", "program": "dft", "known_error": "On oxides, oxysalts and halides of mono- and divalent Cu in our tests, each left out of the fit of its elements' energies, it missed measured formation enthalpies by 0.02 eV per atom on average. Its competing phases and elements may have used any of our builds. Put on one zero, their energies agreed within 0.13 meV per atom in nine of ten, but about one magnetic run in fifty ended in another state."}, "notes": ["A learned potential took the relaxation's first steps, and DFT finished it. No distortion of lower symmetry was looked for, except any that an order of spins or orbitals brings, so the crystal may be unstable against one.", "The values with spin–orbit coupling rest on a further run, with no atom moved and the spins started along c. All the others leave it out. In our tests on four compounds of Pb, formation energies lay 0.12 eV per atom below measured enthalpies on average without the coupling, and 0.03 below with it.", "The hull is built from a list of measured and predicted phases of these elements, in the same method. Most of those were relaxed by a learned potential and then loosely by DFT, which in a few left the potential's cell as it was.", "The energies of the metals with a U, and of O₂, F₂ and Cl₂, each have a shift that is fitted to measured formation enthalpies.", "A label such as Tl1 counts that element's sites, in the structure's order.", "The formation energy is relative to hcp Tl, fcc Pb, Cu's fitted energy and F₂'s fitted energy.", "Our list of phases has no other structure of this formula, so none was compared.", "Its gap is called direct or indirect in the zone of the magnetic cell, which is twice as large as the crystal's primitive cell and folds its bands.", "In our tests on five chlorides and bromides, the gap in r²SCAN with a U was up to 1.5 eV too narrow. We have tested no fluoride, whose gap may be several eV too narrow.", "r²SCAN+U can choose the wrong magnetic order, or give one to a crystal that really has none.", "Where Cu is beyond divalent, the gap and the moments can be false: r²SCAN with a U gave both to LaCuO₃, whose films are paramagnetic metals (Wang et al., arXiv:2504.07369, 2025).", "With a U, an order of the d orbitals can distort a crystal far more than it really does."], "caution": "Some of these results are doubtful; see the notes after them.", "values": {"formation_energy_eV_per_atom": -2.037, "energy_above_hull_meV_per_atom": 26, "band_gap_eV": 2.61, "gap_is_direct": false, "least_direct_gap_eV": 2.64, "density_g_per_cm3": 7.53, "volume_Å3_per_atom": 16.45, "magnetic_order": "antiferromagnetic", "kind_of_order_is_decided_in_this_method": true, "net_moment_μB_per_formula_unit": 0.0, "formation_energy_with_spin_orbit_eV_per_atom": -1.974, "band_gap_with_spin_orbit_eV": 2.58, "dimensions_of_bonding": 3, "is_polar": true, "nearest_neighbours_Å": {"Cu–F": 1.88, "Pb–F": 2.31, "Tl–F": 2.74}, "neighbours": {"Tl1": "12 F at 2.79 to 3.20 Å [TlF₁₂ cuboctahedron]", "Tl2": "9 F at 2.74 to 3.28 Å [1 more F at 3.42 Å]", "Pb": "6 F (2 at 2.31, 2 at 2.41 and 2 at 2.56 Å) [PbF₆ octahedron, uneven bonds, angles 79 to 107°]", "Cu": "6 F at 1.88 to 2.49 Å [CuF₆ octahedron, uneven bonds, angles 82 to 95°]", "F1": "2 Cu at 2.00 Å (176° apart) and 4 Tl (2 at 2.92, 1 at 2.95 and 1 at 3.20 Å)", "F2": "1 Cu at 2.23 Å, 1 Pb at 2.31 Å (Cu–F–Pb 173°) and 4 Tl at 2.85 to 3.28 Å", "F3": "1 Cu at 1.88 Å, 1 Pb at 2.56 Å and 3 Tl (1 at 2.79, 1 at 2.95 and 1 at 3.07 Å)", "F4": "1 Cu at 1.93 Å, 1 Pb at 2.41 Å (Cu–F–Pb 164°) and 2 Tl at 2.74 and 3.05 Å", "F5": "2 Cu at 1.89 and 2.49 Å (180° apart) and 4 Tl at 2.78 to 3.05 Å"}, "shortest_distances_of_other_pairs_Å": {"Tl–Cu": 3.49, "Tl–Pb": 3.82, "Cu–Cu": 3.99}, "lowest_mixture_of_other_formulas": [{"formula": "Tl2CuF4", "space_group": "Cmce", "share_of_atoms": 0.467, "formation_energy_eV_per_atom": -1.934, "structure_is_from": "our own calculations"}, {"formula": "TlCuF3", "space_group": "I4/mcm", "share_of_atoms": 0.333, "formation_energy_eV_per_atom": -1.937, "structure_is_from": "our own calculations"}, {"formula": "PbF2", "space_group": "Fm-3m", "share_of_atoms": 0.2, "formation_energy_eV_per_atom": -2.571, "structure_is_from": "the Materials Project"}], "energy_above_that_mixture_meV_per_atom": 26}, "structure": {"cell": {"a": 10.314, "b": 6.149, "c": 7.795, "beta": 93.24}, "sites": [["Tl", "2a", 0, 0, 0], ["Tl", "4c", 0.1656, 0.4738, 0.7083], ["Pb", "2b", 0, 0.9761, 0.5], ["Cu", "4c", 0.1607, 0.4916, 0.1551], ["F", "2a", 0, 0.4797, 0], ["F", "4c", 0.0772, 0.2545, 0.3356], ["F", "4c", 0.0884, 0.7293, 0.2685], ["F", "4c", 0.1807, 0.0297, 0.7044], ["F", "4c", 0.2375, 0.2763, 0.0202]], "relaxed_in": "r²SCAN+U (U = 3 eV on Cu)", "before_relaxation": {"source": "a calculated one from the Alexandria database", "space_group": "P-3m1", "cell": {"a": 6.091, "c": 7.785}, "sites": [["Tl", "1a", 0, 0, 0], ["Tl", "2d", "1/3", "2/3", 0.2937], ["Pb", "1b", 0, 0, 0.5], ["Cu", "2d", "1/3", "2/3", 0.8489], ["F", "3e", 0.5, 0, 0], ["F", "6i", 0.1765, 0.8235, 0.6976]]}}, "notes_on_the_results": {"notes": ["The crystal's relaxation began in space group P-3m1 with 15 atoms in the primitive cell, and didn't keep that symmetry.", "Through its 12 F, Tl1 shares faces with 6 Tl, 2 Pb and 6 Cu, and corners with 8 Tl. Through its 9 F, Tl2 shares faces with 3 Tl, 1 Pb and 3 Cu, edges with 1 Tl, 1 Pb and 1 Cu, and corners with 10 Tl, 1 Pb and 1 Cu. Through its 6 F, Pb shares faces with 4 Tl, edges with 2 Tl, and corners with 2 Tl and 6 Cu. Through its 6 F, Cu shares faces with 6 Tl, an edge with 1 Tl, and corners with 1 Tl, 3 Pb and 3 Cu (Cu–F–Cu 176 to 180°).", "Occupations of the d shells' natural orbitals, out of 1 for each spin, with U = 3 eV on Cu: Cu, majority 1.00 × 3, 0.99 × 2 and minority 1.00 × 3, 0.99, 0.23.", "The electrons with a U may settle in several states, and this is the lowest that a search found in this cell. The orbitals with a U have less symmetry than the starting structure, and the atoms were free to follow."]}, "run_times": {"relaxation_and_ground_state": ["The learned potential PET-MAD, first guess at the structure, which DFT may not use (15 atoms): 13 s on 4 vCPUs (AMD EPYC).", "r²SCAN+U single point (15 atoms, 36 k-points, spin-polarised): 26 s on 4 vCPUs (Intel Xeon).", "r²SCAN+U search for the lowest filling of the orbitals, 3 runs (spin-polarised, light settings): from 41 s (15 atoms, 16 k-points) to 2.5 min (15 atoms, 18 k-points) on 4 vCPUs, summing to 4.5 min.", "r²SCAN+U single point, 19 runs: from 14 s (15 atoms, 30 k-points, light settings) to 62 s (30 atoms, 12 k-points, spin-polarised, light settings) on 4 vCPUs, summing to 9.2 min.", "r²SCAN+U single point, 3 runs (30 atoms, 18 k-points, spin-polarised, light settings): 21 to 26 s each on 16 vCPUs (Intel Xeon), summing to 68 s.", "r²SCAN+U relaxation, 5 runs (spin-polarised): from 19 s (15 atoms, 36 k-points, 2 steps) to 1.9 min (30 atoms, 72 k-points, 5 steps) on 16 vCPUs (Intel Xeon), summing to 4.5 min.", "r²SCAN+U single point with band energies, 3 runs (30 atoms, spin-polarised): from 33 s (18 k-points, bands at 14 k-points) to 2.5 min (72 k-points, bands at 73 k-points) on 16 vCPUs (Intel Xeon), summing to 4.3 min.", "r²SCAN+U+SOC single point with band energies (30 atoms, 18 k-points, bands at 14 k-points): 90 s on 16 vCPUs (Intel Xeon).", "Together these used 4.0 vCPU-hours."]}}